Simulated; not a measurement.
{"material": "amorphous Ti₉₂Nb₈ oxide", "family": "optical oxide films and glasses", "design": {"base": "Ti", "second": "Nb", "second_percent": 8, "third": null, "third_percent": 0, "fourth": null, "fourth_percent": 0}, "nominal_atomic_percent": {"Nb": 2.63, "O": 67.11, "Ti": 30.26}, "method": "One cell of this glass, which learned potentials quenched from the melt and DFT then relaxed. One cell's values scatter about the glass's. Springs kept the hot anions from pairing. So fast a quench leaves more disorder than a real glass has, and the composition may really crystallise or unmix. VASP then calculated the cells in r²SCAN+rVV10 at one k-point, without spin. A learned potential proposes how the ions follow a strain or a field, and directions in which it slides are pinned. That can leave one cell's modulus a fifth too high. The moduli are Voigt's averages, an upper bound. Neighbours are counted within 1.32 times the cation's usual distance to its three nearest anions, and their means are over the cations. The mean bond length averages each kind of bond's median. The formation energy is from the elements' crystals and molecules, with no correction. The electrons' responses are plain r²SCAN's. The spectrum is of independent electrons on a finer mesh, with the empty bands raised by HSE06's shift. Tauc's line is fitted where α is 30,000 to 200,000 per cm, and no gap is given where it ends well below the cells' lowest transitions. The index is at 633 nm, from ε∞ in a finite field, with that spectrum's dispersion.", "check_against_measurements": {"summary": "Against measurements on dense films and bulk glasses of oxides and oxynitrides, this method's mean error, and its root-mean-square error in a change, were: density 1% low and 5% (45 cases); Young's modulus 18% low and 21% (29 cases); index 1% high and 3% (34 cases); dielectric constant κ 3% low and 37% (76 cases); Tauc gap 13% low and 23% (31 cases, and 1 with no value). Over amorphous materials of all sorts, they were 1% high and 2% for 50 bond lengths, and 1% high and 13% for 53 coordination numbers. No formation energy or thermal conductivity was compared.", "properties": {"density": {"bar": "met", "least_change_taken_as_resolved": "12%"}, "Young's modulus": {"bar": "missed, with an error in a change of 21% (23% among films), against a bar of 11% and 64% for predicting no change", "least_change_taken_as_resolved": "26%"}, "refractive index": {"bar": "missed, with an error in a change of 4.1% among films, against a bar of 3.5% and 19% for predicting no change", "least_change_taken_as_resolved": "7%"}, "dielectric constant κ": {"bar": "missed, with an error in a change of 37% (45% among films), against a bar of 15% and 90% for predicting no change", "least_change_taken_as_resolved": "57%"}, "Tauc gap": {"bar": "missed, with an error in a change of 23%, against a bar of 9% and 39% for predicting no change", "least_change_taken_as_resolved": "26%"}, "mean bond length": {"bar": "missed, with an error in a change of 2.7% among films, against a bar of 2% and 22% for predicting no change", "least_change_taken_as_resolved": "4%"}, "mean coordination number": {"bar": "missed, with an error in a change of 13% (15% among films), against a bar of 10% and 69% for predicting no change", "least_change_taken_as_resolved": "17%"}}}, "atoms_in_the_cell": {"Nb": 2, "O": 67, "Ti": 31}, "density_g_per_cm3": 4.082, "youngs_modulus_gpa": 136.224, "mean_coordination": 5.697, "mean_bond_length_angstrom": 1.953, "formation_energy_ev_per_atom": -3.249, "static_dielectric_constant": 34.65, "refractive_index": 2.479, "tauc_gap_ev": 3.845, "bulk_modulus_gpa": 120.189, "shear_modulus_gpa": 51.95, "electronic_dielectric_constant": 5.745, "hse06_gap_between_levels_at_gamma_ev": 3.825, "failures": [], "structure_from_the_learned_potential": {"cubic_cell_side_angstrom": 10.355, "positions_angstrom": {"Nb": [[3.354, 10.007, 10.282], [6.728, 4.767, 3.842]], "O": [[7.712, 8.364, 1.556], [7.676, 8.266, 4.29], [1.251, 10.311, 4.729], [5.067, 6.657, 6.501], [8.448, 5.318, 3.102], [2.753, 8.467, 9.474], [7.022, 3.049, 4.411], [5.072, 7.782, 4.398], [10.131, 2.323, 8.673], [5.755, 5.292, 2.358], [6.609, 5.14, 8.14], [9.715, 5.184, 0.893], [3.272, 6.051, 3.171], [5.362, 9.572, 10.233], [10.148, 1.455, 6.222], [2.455, 5.056, 5.214], [3.538, 0.316, 4.011], [6.113, 3.148, 0.938], [3.014, 3.107, 9.342], [4.751, 5.117, 10.163], [3.397, 3.992, 1.832], [2.629, 7.678, 5.806], [0.404, 2.994, 0.886], [0.787, 4.091, 6.967], [0.682, 7.643, 7.784], [9.155, 0.715, 0.568], [6.032, 9.25, 6.845], [2.239, 2.648, 4.617], [8.204, 3.486, 6.903], [0.878, 1.137, 2.643], [7.283, 1.064, 8.636], [7.515, 1.032, 6.052], [2.895, 6.152, 8.203], [9.674, 5.546, 5.544], [8.891, 0.228, 3.561], [4.64, 1.609, 6.154], [4.849, 4.76, 4.685], [0.88, 4.996, 3.19], [4.994, 7.513, 1.345], [4.289, 0.535, 8.64], [1.729, 0.801, 9.557], [8.204, 7.398, 7.066], [5.382, 7.373, 8.99], [9.23, 5.335, 8.548], [6.076, 0.053, 3.965], [4.076, 4.187, 7.321], [5.543, 2.957, 9.021], [6.608, 0.596, 1.726], [2.247, 6.587, 0.858], [7.573, 8.843, 9.226], [2.103, 10.156, 6.927], [7.212, 5.992, 5.252], [1.222, 5.004, 9.403], [1.915, 8.192, 3.303], [3.806, 9.663, 1.878], [1.571, 9.809, 1.085], [4.714, 2.419, 3.457], [3.938, 1.472, 0.94], [9.854, 9.945, 7.904], [7.337, 6.179, 0.224], [9.978, 7.613, 10.055], [9.945, 7.27, 2.61], [10.026, 3.079, 4.137], [8.174, 3.37, 9.928], [10.209, 8.059, 5.124], [2.358, 2.179, 7.205], [8.427, 2.754, 2.168]], "Ti": [[4.286, 2.339, 7.951], [9.166, 8.345, 8.376], [6.698, 4.453, 9.915], [8.569, 1.846, 7.36], [4.216, 5.956, 1.5], [7.53, 9.646, 2.938], [6.166, 1.536, 5.061], [0.512, 1.059, 0.777], [4.813, 0.81, 2.552], [9.051, 6.923, 4.366], [1.476, 6.654, 2.484], [2.113, 9.913, 2.919], [3.458, 3.913, 3.772], [8.294, 5.395, 7.079], [0.762, 4.33, 5.192], [3.86, 6.568, 5.013], [7.662, 1.92, 0.837], [6.292, 7.914, 0.13], [9.862, 3.932, 2.335], [4.238, 3.204, 0.381], [1.625, 6.967, 9.286], [6.155, 10.034, 8.525], [10.052, 3.993, 9.637], [8.944, 6.895, 1.033], [1.216, 8.603, 6.209], [10.213, 1.217, 4.322], [6.359, 7.88, 5.711], [0.955, 0.988, 7.883], [4.838, 5.901, 8.142], [2.774, 1.108, 5.546], [2.31, 4.278, 7.941]]}}, "structure_relaxed_by_dft": {"cubic_cell_side_angstrom": 10.37, "positions_angstrom": {"Nb": [[3.377, 10.041, 10.298], [6.724, 4.747, 3.848]], "O": [[7.727, 8.376, 1.562], [7.688, 8.28, 4.299], [1.249, 10.332, 4.75], [5.07, 6.662, 6.51], [8.453, 5.293, 3.113], [2.776, 8.489, 9.489], [7.028, 3.026, 4.459], [5.089, 7.796, 4.408], [10.167, 2.347, 8.702], [5.76, 5.25, 2.346], [6.63, 5.179, 8.14], [9.73, 5.195, 0.898], [3.292, 6.059, 3.16], [5.391, 9.58, 10.228], [10.096, 1.441, 6.255], [2.46, 5.085, 5.207], [3.528, 0.329, 4.013], [6.111, 3.093, 0.852], [3.052, 3.107, 9.336], [4.761, 5.101, 10.171], [3.398, 3.996, 1.814], [2.639, 7.7, 5.796], [0.391, 3.007, 0.903], [0.793, 4.124, 6.947], [0.7, 7.665, 7.782], [9.202, 0.69, 0.6], [6.069, 9.23, 6.905], [2.223, 2.673, 4.627], [8.24, 3.505, 6.923], [0.868, 1.101, 2.657], [7.375, 1.085, 8.887], [7.39, 1.048, 6.258], [2.904, 6.168, 8.211], [9.686, 5.549, 5.527], [8.865, 0.257, 3.623], [4.595, 1.624, 6.137], [4.851, 4.765, 4.683], [0.886, 4.989, 3.189], [5.016, 7.515, 1.344], [4.338, 0.56, 8.652], [1.742, 0.816, 9.571], [8.211, 7.408, 7.045], [5.386, 7.352, 9.023], [9.252, 5.381, 8.556], [6.088, 0.062, 3.992], [4.051, 4.204, 7.304], [5.606, 2.986, 8.922], [6.622, 0.589, 1.725], [2.269, 6.576, 0.849], [7.593, 8.83, 9.229], [2.095, 10.182, 6.944], [7.213, 5.994, 5.237], [1.221, 5.017, 9.401], [1.898, 8.195, 3.294], [3.845, 9.672, 1.887], [1.624, 9.841, 1.079], [4.703, 2.435, 3.446], [3.936, 1.469, 0.941], [9.865, 9.957, 7.967], [7.363, 6.193, 0.218], [10.01, 7.625, 10.066], [9.958, 7.249, 2.618], [10.034, 3.07, 4.124], [8.201, 3.404, 9.933], [10.214, 8.083, 5.137], [2.328, 2.183, 7.21], [8.395, 2.752, 2.101]], "Ti": [[4.292, 2.37, 7.951], [9.191, 8.34, 8.39], [6.718, 4.461, 9.887], [8.575, 1.883, 7.433], [4.225, 5.967, 1.484], [7.53, 9.657, 2.958], [6.155, 1.538, 5.103], [0.537, 1.086, 0.788], [4.819, 0.801, 2.567], [9.07, 6.935, 4.369], [1.486, 6.633, 2.478], [2.128, 9.916, 2.925], [3.455, 3.932, 3.755], [8.33, 5.426, 7.085], [0.777, 4.342, 5.16], [3.874, 6.58, 5.02], [7.661, 1.846, 0.729], [6.315, 7.917, 0.12], [9.78, 3.923, 2.357], [4.251, 3.207, 0.392], [1.646, 6.996, 9.28], [6.199, 10.101, 8.563], [10.073, 4.02, 9.686], [8.963, 6.918, 1.023], [1.226, 8.63, 6.193], [10.221, 1.213, 4.346], [6.375, 7.881, 5.742], [0.946, 0.986, 7.91], [4.837, 5.9, 8.147], [2.758, 1.132, 5.562], [2.29, 4.274, 7.946]]}}, "run_times": ["melt and quench on the learned potential PET-MAD-S 1.6, 6 runs (100 to 101 atoms): 7,692 to 8,752 s each on 4 vCPUs (AMD EPYC).", "r²SCAN+rVV10 relaxation in VASP, 6 runs (100 to 101 atoms): 389 to 8,780 s each on 16 vCPUs (AMD EPYC, Intel Xeon).", "r²SCAN response to a field in VASP, 4 runs (100 to 101 atoms): 1,109 to 1,832 s each on 16 vCPUs (AMD EPYC, Intel Xeon).", "r²SCAN+rVV10 force constants in VASP, 4 runs (100 to 101 atoms): 768 to 2,057 s each on 16 vCPUs (AMD EPYC, Intel Xeon).", "r²SCAN+rVV10 elastic constants in VASP, 6 runs (100 to 101 atoms): 2,105 to 4,364 s each on 16 vCPUs (AMD EPYC, Intel Xeon).", "HSE06 levels in VASP, 4 runs (100 to 101 atoms): 173 to 356 s each on 16 vCPUs (AMD EPYC, Intel Xeon).", "r²SCAN optical spectrum in VASP, 4 runs (100 to 101 atoms): 622 to 1,093 s each on 16 vCPUs (AMD EPYC, Intel Xeon)."]}